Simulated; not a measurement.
{"material": "amorphous As₁₅Te₈₅", "family": "infrared chalcogenide glasses", "design": {"base": "Te", "second": "As", "second_percent": 15, "third": null, "third_percent": 0, "fourth": null, "fourth_percent": 0}, "nominal_atomic_percent": {"As": 15.0, "Te": 85.0}, "method": "One cell of this glass. A learned potential (a NEP) made a melt of about 100 atoms at 1400 K. The DFT code then cooled it on r²SCAN+rVV10's own forces, from 1200 to 300 K at 14 K/ps under 0.3 GPa, at Γ, with large-core PAW datasets, a cutoff of 300 eV, a smearing of 0.15 eV, steps of 12 fs and a loose convergence of the electrons. It then relaxed the atoms and the volume at 0 K, with its usual datasets. One cell's values scatter about the glass's. The load was chosen to bring six trial glasses near their measured densities when a learned potential cooled them. So fast a quench leaves more disorder than a real glass has, and the composition may really crystallise or unmix. The DFT code calculated the cells in r²SCAN+rVV10 at Γ, without spin. A cell counts as relaxed if no force is over 0.15 eV/Å. A learned potential proposes how the ions follow a strain or a field, and directions in which it slides are pinned. That can leave one cell's modulus a fifth too high. The moduli are Voigt's averages, an upper bound. Neighbours are counted within 0.4 Å of the sum of their covalent radii but not across four-membered rings, and their means are over the atoms. The mean bond length averages each kind of bond's median. The formation energy is from the elements' crystals, in the same build and at the same cutoff but on their own k-meshes, with no correction. The electrons' responses are plain r²SCAN's. ε∞ and the Born charges are by perturbation theory, on a shifted 2×2×2 mesh. The spectrum is the DFT code's, of independent electrons on a 2×2×2 mesh, with the empty bands raised by HSE06's shift. Tauc's line is fitted where α is 100,000 to 400,000 per cm. The index is at 1550 nm, from that spectrum alone. The index leaves out the defects' absorption, below the Tauc gap or under 0.25 eV in r²SCAN. From that cut up to the foot of the range of Tauc's fit, or to 0.2 eV above the cut if that is higher, ε₂ is capped by a curve of Tauc's form, (1 − cut/E)², which is scaled to meet the spectrum there, so that ε₂ falls to zero with no step. That shape is a choice. The cut, and the share of ε₂ that the cap keeps, are the whole glass's. A nearly gapless cell's index can be a fifth from the others'. In plain r²SCAN this cell's gap is 0.62 eV at Γ, but 0.57 eV on the spectrum's mesh, so a gap at Γ overstates its band gap.", "check_against_measurements": "None of these values has been checked against measurements.", "atoms_in_the_cell": {"As": 16, "Te": 88}, "density_g_per_cm3": 5.492, "youngs_modulus_gpa": null, "mean_coordination": 2.25, "mean_bond_length_angstrom": 2.745, "formation_energy_ev_per_atom": 0.116, "static_dielectric_constant": 28.394, "refractive_index": 4.159, "tauc_gap_ev": 0.839, "bulk_modulus_gpa": null, "shear_modulus_gpa": null, "electronic_dielectric_constant": 15.739, "hse06_gap_between_levels_at_gamma_ev": 0.952, "failures": [], "structure_relaxed_by_dft": {"cubic_cell_side_angstrom": 15.547, "positions_angstrom": {"As": [[14.742, 13.354, 5.339], [0.251, 3.621, 5.221], [4.8, 9.285, 14.034], [4.264, 2.502, 10.822], [10.757, 13.438, 14.477], [3.601, 0.518, 9.446], [5.335, 13.177, 9.535], [13.657, 9.984, 13.472], [0.501, 3.574, 9.304], [2.398, 7.648, 4.577], [12.03, 10.736, 1.179], [2.279, 2.674, 12.345], [9.996, 9.66, 6.122], [14.0, 1.149, 15.096], [13.728, 11.722, 15.211], [8.434, 13.433, 7.599]], "Te": [[2.238, 12.401, 12.141], [3.311, 14.75, 3.561], [4.743, 15.105, 5.948], [10.949, 2.818, 0.157], [12.31, 4.534, 10.754], [14.164, 2.877, 3.315], [13.529, 11.479, 3.949], [12.298, 8.785, 10.036], [7.093, 13.06, 5.307], [6.505, 8.214, 1.438], [2.364, 0.833, 14.268], [1.737, 12.472, 5.34], [0.644, 1.389, 10.74], [9.203, 15.451, 4.998], [6.226, 0.049, 8.922], [8.422, 7.689, 9.979], [10.974, 0.42, 7.782], [7.28, 13.39, 0.974], [4.206, 8.028, 8.235], [5.233, 3.805, 15.062], [0.236, 1.252, 6.535], [3.031, 4.405, 9.54], [12.103, 5.528, 5.082], [6.205, 2.86, 4.476], [14.711, 11.671, 11.795], [11.595, 13.531, 4.051], [8.056, 5.916, 6.683], [9.95, 11.004, 15.118], [8.447, 1.779, 3.157], [6.571, 10.594, 12.584], [9.806, 10.129, 3.538], [8.917, 13.724, 12.607], [3.429, 5.541, 5.89], [2.532, 11.204, 9.668], [4.913, 13.658, 12.093], [12.826, 8.226, 0.977], [12.259, 5.247, 15.238], [12.678, 14.868, 1.804], [7.519, 11.676, 9.305], [10.734, 13.112, 10.546], [10.675, 12.088, 7.026], [3.132, 1.683, 7.1], [6.199, 5.831, 3.036], [9.188, 3.684, 10.196], [9.511, 14.994, 0.682], [2.589, 3.639, 4.046], [1.371, 3.714, 0.622], [4.934, 11.439, 6.29], [0.415, 6.924, 8.443], [11.357, 3.196, 6.667], [11.98, 6.936, 12.15], [9.438, 5.989, 4.299], [0.036, 14.968, 13.782], [13.029, 14.489, 11.206], [8.436, 8.542, 12.586], [2.654, 8.979, 12.532], [9.202, 1.005, 11.389], [14.962, 3.429, 14.179], [3.669, 9.682, 2.146], [1.21, 11.077, 2.865], [2.447, 6.3, 13.23], [15.1, 9.195, 9.917], [1.281, 13.451, 8.445], [15.406, 15.199, 2.537], [11.82, 1.304, 13.554], [7.066, 10.192, 3.28], [12.846, 1.337, 9.649], [1.217, 6.452, 0.947], [12.889, 1.313, 5.311], [4.329, 11.371, 0.026], [12.081, 6.792, 7.708], [12.549, 9.068, 6.17], [8.233, 4.49, 12.648], [14.267, 12.66, 7.86], [5.203, 5.519, 12.817], [4.549, 1.126, 1.895], [15.546, 9.859, 15.309], [1.105, 13.285, 1.005], [6.035, 6.371, 9.634], [7.322, 1.927, 13.366], [7.483, 4.505, 0.986], [15.075, 5.308, 11.039], [5.41, 15.04, 15.373], [5.86, 8.818, 6.077], [7.217, 3.283, 7.002], [10.288, 7.012, 0.811], [1.296, 8.949, 6.555], [0.156, 6.814, 3.529]]}}, "notes_on_the_results": {"why_null": "Values of youngs_modulus_gpa, bulk_modulus_gpa and shear_modulus_gpa that aren't known to be sound are left out."}, "run_times": ["melt and quench on a learned NEP in LAMMPS, and an anneal on PET-MAD-S 1.6, of which only 4 hot melts are used here, 6 runs (97 to 104 atoms): 638 to 865 s each on 4 vCPUs (Intel Xeon).", "r²SCAN+rVV10 dynamics in the DFT code, for one of a quench's four stages, 16 runs (97 to 104 atoms): 2,196 to 7,435 s each on 16 vCPUs (AMD EPYC, Intel Xeon).", "r²SCAN+rVV10 relaxation, 4 runs (97 to 104 atoms): 117 to 751 s each on 8 vCPUs (AMD EPYC, Intel Xeon).", "r²SCAN+rVV10 elastic constants in the DFT code, with the ions' moves proposed by the learned potential PET-MAD-S 1.6, 4 runs (97 to 104 atoms): 256 to 599 s each on 16 vCPUs (AMD EPYC, Intel Xeon).", "r²SCAN optical spectrum and HSE06 levels in the DFT code, 4 runs (97 to 104 atoms): 190 to 284 s each on 16 vCPUs (Intel Xeon).", "r²SCAN response to a field in the DFT code, 2 runs (97 atoms): 837 to 1,378 s each on 16 vCPUs (Intel Xeon).", "r²SCAN+rVV10 force constants in the DFT code, along moves proposed by the learned potential PET-MAD-S 1.6, 3 runs (97 to 104 atoms): 225 to 320 s each on 16 vCPUs (Intel Xeon).", "r²SCAN response to a field in the DFT code, with no result as it ran out of memory: 407 s on 16 vCPUs (Intel Xeon).", "r²SCAN response to a field in the DFT code (104 atoms): 388 s on 32 vCPUs (AMD EPYC)."]}